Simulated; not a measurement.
{"formula": "Sr9Cu2Zn4O14", "space_group": "C2/m", "property": "point defect", "of": {"defect": "interstitial H"}, "method": {"name": "HSE06 supercell at one k-point, with the atoms held where r²SCAN left them after a search in PBEsol, and corrected for its size", "program": "VASP 6.6.1, with our DFT code for the band gap and the permittivities, and pydefect 0.10.1 for the correction", "known_error": "Hydrogen's levels were 0.09 eV from measured ones on average in eight semiconductors, though in wide gaps it came out deep where a shallow state is also seen."}, "notes": ["Charges from +1 to −1 were calculated, in a supercell of 87 atoms whose images lie 10.8 Å apart. There, at one mean-value k-point, away from Γ, VASP relaxed twelve defect structures with PBEsol, and then, with r²SCAN, the best at each charge that the defect held. A relaxation stops, often at its first step in the second functional, once it is predicted to gain under 4 meV more in the first or 8 meV in the second, and that gain is counted. One that runs out of steps may have up to 50 meV left. The size correction (after Kumagai and Oba) uses a static permittivity of 12.0 to 13.2 by axis.", "Only its likeliest places were calculated, so a lower one may have been missed. Only the nearest neighbours are listed, so longer bonds may be left out.", "The remaining notes are on the crystal's structure and ground state.", "r²SCAN binds monovalent Cu in oxides too weakly against divalent Cu and the metal, by about 0.1 eV for each Cu atom in our test against measurement. So it makes Cu₂O unstable against CuO and Cu, though the real one is stable.", "r²SCAN puts Cu's and Ag's filled d levels too high, so such a compound's gap is typically 0.8 to 1.5 eV too narrow, and can close."], "caution": "Some of these results are doubtful; see the notes after them.", "structure": {"cell": {"a": 22.109, "b": 3.614, "c": 11.298, "beta": 98.62}, "sites": [["Sr", "2a", 0, 0, 0], ["Sr", "4i", 0.0096, 0, 0.3087], ["Sr", "4i", 0.1866, 0, 0.3977], ["Sr", "4i", 0.1862, 0, 0.7251], ["Sr", "4i", 0.1934, 0, 0.0703], ["Cu", "4i", 0.3933, 0, 0.1238], ["Zn", "4i", 0.3899, 0, 0.7972], ["Zn", "4i", 0.3975, 0, 0.4616], ["O", "4i", 0.0811, 0, 0.5906], ["O", "4i", 0.0936, 0, 0.1437], ["O", "4i", 0.2974, 0, 0.7689], ["O", "4i", 0.3033, 0, 0.4297], ["O", "4i", 0.3095, 0, 0.0986], ["O", "4i", 0.4114, 0, 0.6355], ["O", "4i", 0.4748, 0, 0.1497]], "relaxed_in": "r²SCAN", "starting_structure": "a measured one from the Crystallography Open Database"}, "values": {"host_band_gap_eV": 3.63, "stable_charges": [1, -1], "transition_levels": [{"charges": "+1/-1", "above_valence_band_eV": 2.6, "below_conduction_band_eV": 1.03}]}, "ground_state": {"method": "r²SCAN", "program": "our DFT code", "energy_above_hull_meV_per_atom": 2, "magnetic_order": "none"}, "notes_on_the_results": {"notes": ["VASP then ran HSE06 on four of the defect's structures and on the perfect cell, with the atoms held. Those are the states that were stable in r²SCAN or might become so, and the hybrid hasn't tested any other charge. The valence-band top is the perfect cell's highest level, moved by r²SCAN's step from its k-point to the true top, and the gap of 3.6 eV is HSE06's by our DFT code.", "As the Fermi level rises through the gap, the defect's charge goes from +1 to −1. (+1/−1) lies 2.60 eV above the valence-band top and 1.03 eV below the conduction-band bottom. It takes more than one electron at once (negative U), and there the charge 0 lies 0.70 eV higher.", "Counting from the valence-band top, the study from r²SCAN's energies, in the same gap, has (+1/−1) at 2.47 eV.", "At a charge of +1, it has 1 O at 0.97 Å. At a charge of −1, it has 2 Zn at 1.86 to 1.94 Å.", "HSE06 often makes so wide a gap too narrow, by a few tenths of an eV or, in the widest, by over 2 eV, so levels may lie further from one edge or both than is given, and one just inside the true gap may be missed."]}, "run_times": {"this_property": ["Our DFT code, r²SCAN single point (29 atoms, 40 k-points): 28 s on 4 vCPUs (AMD EPYC).", "Our DFT code, HSE06 single point with band energies (29 atoms, 40 k-points, bands at 2 k-points): 4.3 min on 32 vCPUs (AMD EPYC).", "Our DFT code, r²SCAN single point with band energies (29 atoms, 60 k-points, bands at 4 k-points): 11 s on 16 vCPUs (AMD EPYC).", "Our DFT code, r²SCAN DFPT Γ-point phonons, permittivity and Born charges with their ground state (29 atoms, 40 k-points, further k-points of its own for the field's response): 3.1 min on 16 vCPUs (AMD EPYC).", "pydefect, finite-size charge corrections, 17 runs: 2 to 3 s each on 4 vCPUs, summing to 42 s.", "Its runs, timed or not, include those on the perfect crystal, and the semilocal search for the defect's structures."]}}